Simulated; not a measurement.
{"formula": "Ti3Sn7O20", "space_group": "Cmmm", "property": "point defect", "of": {"defect": "Cr on Sn's site", "site": ["Sn", "4l", 0, 0.5, 0.0995]}, "method": {"name": "HSE06 supercell at one k-point, with the atoms held where r²SCAN left them after a search in PBEsol, and corrected for its size", "program": "VASP 6.6.1, with our DFT code for the band gap and the permittivities, and pydefect 0.10.1 for the correction", "known_error": "Twelve levels of V to Ni in five semiconductors, none an oxide or halide, lay 0.2 eV too near the valence band on average and up to 0.75."}, "notes": ["Where Cr has a partly filled d or f shell, its levels are less sure, since its structures and spins come from semilocal functionals, and a hybrid too can misplace such a shell.", "Only the nearest neighbours are listed, so longer bonds may be left out.", "In such a compound of Ti, HSE06's gap may be too wide as well as too narrow, and the levels' depths err with it.", "The remaining notes are on the crystal's structure and ground state.", "The gap in r²SCAN is typically 20 to 30% too narrow, by our tests."], "caution": "Some of these results are doubtful; see the notes after them.", "structure": {"cell": {"a": 6.657, "b": 6.662, "c": 15.678}, "sites": [["Ti", "2a", 0, 0, 0], ["Ti", "4l", 0, 0.5, 0.2995], ["Sn", "2c", 0.5, 0, 0.5], ["Sn", "4k", 0, 0, 0.1993], ["Sn", "4k", 0, 0, 0.3975], ["Sn", "4l", 0, 0.5, 0.0995], ["O", "4h", 0.1942, 0, 0.5], ["O", "4i", 0, 0.2972, 0], ["O", "8n", 0, 0.3088, 0.2032], ["O", "8n", 0, 0.3092, 0.3955], ["O", "8o", 0.1912, 0, 0.0959], ["O", "8o", 0.2029, 0, 0.2987]], "relaxed_in": "r²SCAN", "starting_structure": "a calculated one from the Materials Project"}, "values": {"host_band_gap_eV": 3.7, "stable_charges": [1, 0, -1], "transition_levels": [{"charges": "+1/0", "above_valence_band_eV": 0.59, "below_conduction_band_eV": 3.12}, {"charges": "0/-1", "above_valence_band_eV": 1.24, "below_conduction_band_eV": 2.46}]}, "ground_state": {"method": "r²SCAN", "program": "our DFT code", "energy_above_hull_meV_per_atom": 30, "magnetic_order": "none"}, "notes_on_the_results": {"notes": ["Charges from +2 to −2 were calculated, in a supercell of 120 atoms whose images lie 9.4 Å apart. There, at one mean-value k-point, away from Γ, VASP relaxed 28 defect structures with PBEsol, and then, with r²SCAN, the best at each charge that the defect held. A relaxation stops, often at its first step in the second functional, once it is predicted to gain under 4 meV more in the first or 8 meV in the second, and that gain is counted. One that runs out of steps may have up to 50 meV left. The size correction (after Kumagai and Oba) uses a static permittivity of 20 to 23 by axis. Of three sites it is on the one that is lowest at a charge of +2, by 0.01 and 0.27 eV in PBEsol. Its other charges were started only there, and on another site its levels may differ. Of the four sites that Sn has, only three were calculated.", "VASP then ran HSE06 on five of the defect's structures and on the perfect cell, with the atoms held. Those are the states that were stable in r²SCAN or might become so, with any other spin that lay lowest in PBEsol but that neither of the two could hold, and the hybrid hasn't tested any other charge. The valence-band top is the perfect cell's highest level, moved by r²SCAN's step from its k-point to the true top, and the gap of 3.7 eV is HSE06's by our DFT code. These values leave out spin–orbit coupling, which hardly changes the ground state's gap.", "As the Fermi level rises through the gap, the defect's charge goes from +1 to 0, then −1. (+1/0) lies 0.59 eV above the valence-band top and 3.12 eV below the conduction-band bottom. (0/−1) lies 1.24 eV above the valence-band top and 2.46 eV below the conduction-band bottom.", "Counting from the valence-band top, the study from r²SCAN's energies, in the same gap, has (+2/+1) at 0.51 eV; (+1/0) at 1.19 eV; (0/−1) at 1.74 eV.", "At a charge of +1, with one unpaired electron and 75% of the atoms' spin on one Cr, it has 6 O at 1.77 to 2.08 Å, where Sn had 6 O at 2.06 Å. At a charge of 0, with two unpaired electrons and 90% of the atoms' spin on one Cr, it has 6 O at 1.92 to 1.97 Å, where Sn had 6 O at 2.06 Å. At a charge of −1, with three unpaired electrons and 96% of the atoms' spin on one Cr, it has 6 O at 2.01 Å, where Sn had 6 O at 2.06 Å.", "In HSE06 some of the charge is in a band at a charge of −2, so that state is left out.", "At a charge of +2, HSE06 leaves a force of 0.8 eV/Å, net of any in the perfect cell, on an atom of a localised state that misses being stable by 0.24 eV, so that state might gain up to some tenths of an eV by relaxing."]}, "run_times": {"this_property": ["Our DFT code, r²SCAN single point (30 atoms, 32 k-points): 15 s on 4 vCPUs (Intel Xeon 6975P-C).", "Our DFT code, HSE06 single point with band energies (30 atoms, 36 k-points, bands at 2 k-points): 78 s on 16 vCPUs (AMD EPYC 9R45).", "Our DFT code, r²SCAN single point with band energies (30 atoms, 50 k-points, bands at 4 k-points): 11 s on 4 vCPUs (AMD EPYC 9R45).", "Our DFT code, r²SCAN DFPT Γ-point phonons, permittivity and Born charges with their ground state (30 atoms, 50 k-points, further k-points of its own for the field's response): 5.3 min on 4 vCPUs (AMD EPYC 9R45).", "pydefect, finite-size charge corrections, 30 runs: 2 to 3 s each on 4 vCPUs (AMD EPYC), summing to 81 s.", "Its runs, timed or not, include those on the perfect crystal, and the semilocal search for the defect's structures."]}}